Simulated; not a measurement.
{"formula": "YF3", "space_group": "P-3c1", "property": "point defect", "of": {"defect": "Ca on Y's site"}, "method": {"name": "HSE06 supercell at one k-point, with the atoms held where r²SCAN left them after a search in PBEsol, and corrected for its size", "program": "VASP 6.6.1, with our DFT code for the band gap and the permittivities, and pydefect 0.10.1 for the correction", "known_error": "Only two deep acceptors' levels were checked, which were 0.06 and 0.13 eV deeper than measured; it binds localised holes less deeply than our study in r²SCAN, by up to 2 eV in the widest gaps."}, "notes": ["Charges from +1 to −1 were calculated, in a supercell of 72 atoms whose images lie 9.7 Å apart. There, at one mean-value k-point, away from Γ, VASP relaxed eight defect structures with PBEsol, and then, with r²SCAN, the best at each charge that the defect held. A relaxation stops, often at its first step in the second functional, once it is predicted to gain under 4 meV more in the first or 8 meV in the second, and that gain is counted. One that runs out of steps may have up to 50 meV left. The size correction (after Kumagai and Oba) uses a static permittivity of 12.5 to 14.4 by axis.", "Only the nearest neighbours are listed, so longer bonds may be left out.", "The remaining notes are on the crystal's structure and ground state.", "A real form can lie above another if it is made at high pressure or temperature. DFT can also misrank two forms, as r²SCAN puts rutile above anatase, and hcp Co above bcc.", "The gap of a halide in r²SCAN is typically 25 to 35% too narrow, by our tests."], "caution": "Some of these results are doubtful; see the notes after them.", "structure": {"cell": {"a": 6.765, "c": 6.95}, "sites": [["Y", "6f", 0.3458, 0, 0.25], ["F", "2a", 0, 0, 0.25], ["F", "4d", "1/3", "2/3", 0.1822], ["F", "12g", 0.0675, 0.3742, 0.9211]], "relaxed_in": "r²SCAN", "starting_structure": "a calculated one from the Materials Project"}, "values": {"host_band_gap_eV": 10.02, "stable_charges": [0, -1], "further_charges_may_be_stable": true, "transition_levels": [{"charges": "0/-1", "above_valence_band_eV": 0.95, "below_conduction_band_eV": 9.07}]}, "ground_state": {"method": "r²SCAN", "program": "our DFT code", "energy_above_hull_meV_per_atom": 27, "magnetic_order": "none"}, "notes_on_the_results": {"notes": ["VASP then ran HSE06 on two of the defect's structures and on the perfect cell, with the atoms held. Those are the states that were stable in r²SCAN or might become so, and the hybrid hasn't tested any other charge. The valence-band top is the perfect cell's highest level, moved by r²SCAN's step from its k-point to the true top, and the gap of 10.0 eV is HSE06's by our DFT code.", "As the Fermi level rises through the gap, the defect's charge goes from 0 to −1. (0/−1) lies 0.95 eV above the valence-band top and 9.07 eV below the conduction-band bottom. No positive state was found to be stable in the gap (but no starting structure put a second hole into the first one's distortion).", "Counting from the valence-band top, the study from r²SCAN's energies, in the same gap, has (0/−1) at 2.07 eV. That study's energy at a charge of 0 isn't plain r²SCAN's, whose self-interaction tends to spread a carrier. The trapped hole's energy is taken from its orbital, as calculated in the same structure without that carrier.", "At a charge of −1, it has 9 F at 2.30 to 2.62 Å, where Y had 9 F at 2.26 to 2.47 Å. At a charge of 0, with one unpaired electron and 92% of the atoms' spin on two F, it has 9 F at 2.32 to 2.80 Å, where Y had 9 F at 2.26 to 2.47 Å.", "With self-interaction taken out, the study in r²SCAN traps a hole 2.07 eV from the valence-band top, at a charge of 0. Methods can differ by half an eV or more on such a carrier, even on one structure.", "HSE06 often makes so wide a gap too narrow, by a few tenths of an eV or, in the widest, by over 2 eV, so levels may lie further from one edge or both than is given, and one just inside the true gap may be missed.", "The remaining notes are on the crystal's structure and ground state.", "The crystal lies 27 meV per atom above another structure of this formula, a measured one (COD 4124705) in space group Pnma."]}, "run_times": {"this_property": ["Our DFT code, r²SCAN single point (24 atoms, 48 k-points): 8 s on 4 vCPUs (Intel Xeon 6975P-C).", "Our DFT code, HSE06 single point (24 atoms, 18 k-points): 24 s on 16 vCPUs (AMD EPYC).", "Our DFT code, r²SCAN single point with band energies (24 atoms, 5×5×5 k-mesh, bands at 4 k-points): 8 s on 4 vCPUs (AMD EPYC 9R45).", "Our DFT code, r²SCAN DFPT Γ-point phonons, permittivity and Born charges with their ground state (24 atoms, 48 k-points, further k-points of its own for the field's response): 49 s on 16 vCPUs (AMD EPYC).", "pydefect, finite-size charge corrections, 18 runs: 2 to 4 s each on 4 vCPUs (AMD EPYC), summing to 52 s.", "Its runs, timed or not, include those on the perfect crystal, and the semilocal search for the defect's structures."]}}